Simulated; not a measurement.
{"formula": "Sr2Ge", "space_group": "Pnma", "property": "surface energy and band edges", "of": {"face": "(1 0 0)", "termination": "Sr, with Sr at 1.08 Å and 2 Ge at 1.89 Å beneath it as cut"}, "method": {"name": "r²SCAN on a slab, with HSE06 for the band edges that are marked so", "program": "dft", "known_error": "In our tests on ten faces, ionisation energies were on average 0.4 eV off in HSE06 and 0.8 in r²SCAN, and up to 1.1 and 1.7 too low (MgO), and seven faces' affinities 0.3 and 0.4 eV off on average, and up to 0.9 and 1.2; the surface energy is untested."}, "notes": ["The band edges are the crystal's own, and leave out the face's states in the gap.", "The cut breaks 16.2 Sr–Sr (3.76 to 3.87 Å) and 12.1 Sr–Ge (3.24 to 3.47 Å) bonds per nm², for the two new faces together.", "The Sr–Sr pairs were taken for bonds by their distances alone. Here those atoms are at most weakly bonded to each other, so those pairs are better read as contacts.", "The slab is bare and stoichiometric. A learned potential (PET-OMat) chose its cut and starting positions, from which r²SCAN relaxed it, with its middle held. A reconstruction may have been missed."], "structure": {"cell": {"a": 8.161, "b": 5.166, "c": 9.586}, "sites": [["Sr", "4c", 0.018, 0.25, 0.1737], ["Sr", "4c", 0.1502, 0.25, 0.5793], ["Ge", "4c", 0.2533, 0.25, 0.8994]], "relaxed_in": "r²SCAN", "starting_structure": "a measured one from the Crystallography Open Database", "slab": {"atoms": 36, "thickness_A": 24.5, "surface_cell": {"a": 5.17, "b": 9.59, "gamma": 90.0}}}, "values": {"surface_energy_J_per_m2": 0.62, "ionisation_energy_eV": 2.26, "electron_affinity_eV": 1.59, "ionisation_energy_hse06_eV": 2.36, "electron_affinity_hse06_eV": 1.54, "gap_at_face_eV": 0.33, "filled_surface_states_above_valence_top_eV": 0.14, "empty_surface_states_below_conduction_bottom_eV": 0.2, "tensile_surface_stress_averaged_over_directions_N_per_m": 1.1, "outer_atoms_move_out_from_slab_middle_A": {"Sr": -0.36}}, "ground_state": {"method": "r²SCAN", "program": "dft", "energy_above_hull_meV_per_atom": 0, "magnetic_order": "none"}, "notes_on_the_results": {"notes": ["Another cut of this face gives 0.7 J/m².", "The remaining notes are on the crystal's structure and ground state.", "At its size, the gap in r²SCAN is typically 20 to 40% too narrow, by our tests, and can be under half the real one."]}, "run_times": {"this_property": ["The learned potential PET-OMat, first guess at the structure, which DFT may not use (12 atoms): 10 s on 4 vCPUs (AMD EPYC).", "The learned potential PET-OMat, screening and relaxations of candidate slabs, 3 runs (at most 128 atoms): from 60 s (1 face) to 5.3 min (13 faces) on 16 vCPUs (AMD EPYC), summing to 7.5 min.", "r²SCAN relaxation in a fixed cell, 12 runs (cell with vacuum): from 15 s (24 atoms, 21 k-points, 2 steps) to 79 s (36 atoms, 21 k-points, 5 steps) on 16 vCPUs (AMD EPYC), summing to 7.8 min.", "r²SCAN single point, 13 runs: from 14 s (24 atoms, 18 k-points, cell with vacuum) to 2.5 min (36 atoms, 55 k-points, cell with vacuum) on 16 vCPUs (AMD EPYC), summing to 9.8 min.", "r²SCAN single point, 8 runs: from 16 s (12 atoms, 90 k-points) to 51 s (24 atoms, 8 k-points, cell with vacuum) on 4 vCPUs (AMD EPYC), summing to 3.8 min.", "r²SCAN single point with band energies, 4 runs (36 atoms, cell with vacuum): from 43 s (18 k-points, bands at 18 k-points) to 77 s (24 k-points, bands at 22 k-points) on 16 vCPUs (AMD EPYC), summing to 3.8 min.", "r²SCAN single point with band energies (12 atoms, 54 k-points, bands at 1 k-point): 11 s on 4 vCPUs (AMD EPYC).", "HSE06 single point with band energies (12 atoms, 54 k-points, bands at 3 k-points): 28 s on 32 vCPUs (AMD EPYC).", "HSE06 single point, 5 runs (24 atoms, 8 k-points, cell with vacuum): 9.4 to 19 min each on 16 vCPUs (AMD EPYC), summing to 65 min.", "Together these used 25 vCPU-hours.", "These runs were for 5 cuts of its faces together."]}}